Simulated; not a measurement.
{"formula": "Rb2LiBP2", "space_group": "C2/m", "property": "orbital make-up of the electronic states", "method": {"name": "r²SCAN+rVV10, with Löwdin's projections of the states", "program": "our DFT code", "known_error": "In our tests on 61 crystals, our DFT code and VASP agreed within 0.05 eV on a centre and 1 point on a share nine times in ten, but another choice of orbitals often changes a share by 10 to 60% of itself, and typically moves a centre by 0.1 eV, or by 0.3 for an early metal's d and 0.7 for a metal's p."}, "notes": ["Our DFT code projects the states on free atoms' orbitals, made orthogonal by Löwdin's method, and our own script averages over energy, so counts and shares are approximate.", "A shell's centre is the mean energy of the middle 80% of its filled states, over all its element's atoms, and its marks are the means around their 10% and 90% points. Its count includes its share of the bonds, so a formally empty shell has one too.", "Energies are from the valence-band top, and states are counted down to −17 eV. A shell may have gaps between its marks, so its centre is a mean and needn't be a level. Weight in a distant band can pull a mark far out, and the centre too.", "The shares of the highest filled and the lowest empty state are means over any states that are degenerate with them. Those within 0.3 eV can differ, since a flatter band nearby can outweigh that state.", "These states are calculated without spin–orbit coupling, which would split Rb 4p.", "The remaining notes are on the crystal's structure and ground state.", "The gap in r²SCAN+rVV10 is typically 20 to 30% too narrow, by our tests."], "caution": "Some of these results are doubtful; see the notes after them.", "values": {"filled_shells": {"Rb 4p": {"electrons_per_atom": 6.0, "centre_eV": -11.5, "lower_mark_eV": -11.8, "upper_mark_eV": -11.0}, "B 2p": {"electrons_per_atom": 2.5, "centre_eV": null, "lower_mark_eV": null, "upper_mark_eV": -1.9}, "P 3p": {"electrons_per_atom": 4.2, "centre_eV": -1.9, "lower_mark_eV": -4.3, "upper_mark_eV": -0.4}}, "shares_within_0.3_eV_of_the_valence_band_top_percent": {"P 3p": 95, "B 2p": 1, "the rest": 5}, "shares_within_0.3_eV_of_the_conduction_band_bottom_percent": {"B 2p": 43, "P 3p": 17, "the rest": 40}, "shares_of_the_highest_filled_state_percent": {"P 3p": 97, "the rest": 3}, "shares_of_the_lowest_empty_state_percent": {"B 2p": 50, "P 3p": 16, "the rest": 33}}, "structure": {"cell": {"a": 12.043, "b": 5.008, "c": 11.839, "beta": 117.98}, "sites": [["Rb", "4i", 0.0854, 0, 0.3965], ["Rb", "4i", 0.3358, 0, 0.8243], ["Li", "4i", 0.3327, 0, 0.1218], ["B", "2a", 0, 0, 0], ["B", "2d", 0, 0.5, 0.5], ["P", "4i", 0.1009, 0, 0.9288], ["P", "4i", 0.3571, 0, 0.3556]], "relaxed_in": "r²SCAN+rVV10", "starting_structure": "a calculated one, made by putting other elements into a structure from the Materials Project or the Crystallography Open Database and relaxing it with the learned potential PET-OMat"}, "ground_state": {"method": "r²SCAN+rVV10", "program": "our DFT code", "energy_above_hull_meV_per_atom": 42, "magnetic_order": "none"}, "notes_on_the_results": {"notes": ["Part of B 2p lies far down, among the s bands, which pull its lower mark down to −10.0 eV, and can pull its centre too, which comes out at −4.10 eV, so neither is given as a value.", "The highest energy at which Rb 4p holds most of the states is −11.18 eV, and the next band begins 0.15 eV above that.", "The rest of the states lies in shells that aren't named, such as most elements' outer s, or in no orbital, as between the atoms. At the conduction-band bottom it is so large that the named shells are a poor description. Most metals' empty p shells aren't projected on, so their neighbours' counts and shares take in part of that weight."]}, "run_times": {"this_property": ["Our DFT code, r²SCAN+rVV10 single point with density of states (12 atoms, 6×6×6 k-mesh, 13×13×13 k-mesh for the density of states): 89 s on 16 vCPUs (Intel Xeon)."]}}